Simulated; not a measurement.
{"formula": "Na6ZnSn2", "space_group": "C2/m", "property": "surface energy and work function", "of": {"face": "(3 1 -1)", "termination": "Sn, with Na at 0.13 Å beneath it as cut"}, "method": {"name": "r²SCAN on a slab", "program": "dft", "known_error": "In our r²SCAN tests, work functions were 0.2 eV too low on average and up to 0.7 (37 faces of 16 crystals), and five elements' mean surface energies within 21% of measurement; compounds' are untested."}, "notes": ["The surface stress is rough: in our test on one face of a metal, it went from 0.8 to 1.9 N/m with the mesh and the thickness.", "The cut breaks 13.3 Na–Sn (3.23 to 3.71 Å), 10.0 Na–Na (3.19 to 3.66 Å) and 6.7 Na–Zn (3.10 to 3.77 Å) bonds per nm², besides 2.2 Na–Na (4.07 Å) contacts, for the two new faces together.", "The slab is bare and stoichiometric. A learned potential (PET-OMat) chose its cut and starting positions, from which r²SCAN relaxed it, with its middle held. A reconstruction may have been missed, and no other thickness was tried.", "The values leave out spin–orbit coupling."], "caution": "The crystal's structure or ground state is in some doubt; see the notes after the results.", "structure": {"cell": {"a": 10.017, "b": 5.459, "c": 9.329, "beta": 98.34}, "sites": [["Na", "4i", 0.1743, 0, 0.5916], ["Na", "4i", 0.2929, 0, 0.9305], ["Na", "4i", 0.4701, 0, 0.2729], ["Zn", "2a", 0, 0, 0], ["Sn", "4i", 0.145, 0, 0.2496]], "relaxed_in": "r²SCAN", "starting_structure": "a measured one from the Crystallography Open Database", "slab": {"atoms": 36, "thickness_A": 11.2, "surface_cell": {"a": 9.6, "b": 10.3, "gamma": 65.7}}}, "values": {"surface_energy_J_per_m2": 0.44, "work_function_eV": 3.24, "tensile_surface_stress_averaged_over_directions_N_per_m": -0.1, "outer_atoms_move_out_from_slab_middle_A": {"Sn": -0.23}}, "ground_state": {"method": "r²SCAN", "program": "dft", "energy_above_hull_meV_per_atom": 0, "magnetic_order": "none"}, "notes_on_the_results": {"notes": ["The remaining notes are on the crystal's structure and ground state.", "In r²SCAN, a gap as narrow as this crystal's is often half the real one, or less."]}, "run_times": {"this_property": ["The learned potential PET-OMat, first guess at the structure, which DFT may not use (9 atoms): 10 s on 4 vCPUs (AMD EPYC).", "The learned potential PET-OMat, screening and relaxations of candidate slabs, 3 runs (at most 128 atoms): from 29 s (1 face) to 4.5 min (15 faces) on 16 vCPUs (Intel Xeon), summing to 6.0 min.", "r²SCAN relaxation in a fixed cell, 3 runs (cell with vacuum, 4 steps): from 9 s (18 atoms, 49 k-points) to 66 s (36 atoms, 16 k-points) on 16 vCPUs, summing to 97 s.", "r²SCAN single point, 6 runs: from 12 s (9 atoms, 864 k-points) to 1.7 min (36 atoms, 36 k-points, cell with vacuum) on 16 vCPUs, summing to 4.3 min.", "r²SCAN single point with band energies, 2 runs (cell with vacuum): 21 s (18 atoms, 100 k-points, bands at 24 k-points) and 68 s (36 atoms, 36 k-points, bands at 14 k-points) on 16 vCPUs.", "Together these used 3.6 vCPU-hours.", "These runs were for 3 cuts of its faces together."]}}